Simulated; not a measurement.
{"formula": "Cm(OH)2Cl", "space_group": "P2_1/m", "property": "electric field gradients and quadrupole couplings", "method": {"name": "r²SCAN", "program": "dft", "known_error": "In our tests on 74 crystals, none a known magnet or with a U, 83 quadrupole couplings lay typically 10% from the measured ones, but small ones can be far off, and in four salts with nearly degenerate d orbitals Fe's Mössbauer splittings were mostly 1.6 to 3 times too large."}, "notes": ["The gradients are for atoms at rest. Vzz is the tensor's principal value of largest size. A coupling is the size of eQVzz/h, for the isotope's tabulated quadrupole moment Q (Stone, IAEA, INDC(NDS)-0833, 2021). A site's number counts its element's sites in the structure's order.", "Spin–orbit coupling is left out, which can move the gradients at and beside Cm. In our tests it moved some heavy elements' by next to nothing, and Bi's in Bi₂Se₃ by over half.", "The gradients are those of the magnetic state, whose order, uneven filling of the orbitals or slight distortion can give a site a gradient or an asymmetry that the structure's symmetry forbids. Where it makes a site's atoms differ, the largest is given. An NQR line leaves out the hyperfine field of that order, which would split it.", "Our tests had no ²H. Where water or a CH₃, NH₃ or NH₄ group turns, a measured coupling is an average, and can be far smaller.", "The remaining notes are on the crystal's structure and ground state.", "Nearly all the compounds of Cm from which the hull is built are copies of like elements' compounds, so a missing competing phase is likelier than usual.", "The gap in r²SCAN is typically 20 to 30% too narrow, by our tests.", "With spin–orbit coupling a gap in r²SCAN is usually too narrow, so it needn't be nearer the real one than the gap without.", "r²SCAN can choose the wrong magnetic order, or give one to a crystal that really has none."], "caution": "Some of these results are doubtful; see the notes after them.", "structure": {"cell": {"a": 6.196, "b": 3.852, "c": 6.813, "beta": 112.82}, "sites": [["Cm", "2e", 0.1894, 0.25, 0.3655], ["O", "2e", 0.0752, 0.25, 0.6643], ["O", "2e", 0.6019, 0.25, 0.4192], ["H", "2e", 0.2002, 0.25, 0.8038], ["H", "2e", 0.6153, 0.25, 0.2827], ["Cl", "2e", 0.7464, 0.25, 0.941]], "relaxed_in": "r²SCAN", "starting_structure": "a guess, made by putting other elements into another crystal's structure, with its cell estimated from like compounds, by learned potentials and a fit to DFT's volumes"}, "values": {"sites": {"Cm": {"Vzz_1e21_V_per_m2": null}, "O1": {"Vzz_1e21_V_per_m2": 11.3, "asymmetry": 0.08, "isotope": "17O", "quadrupole_coupling_size_MHz": 7.02, "highest_NQR_line_MHz": 2.1}, "O2": {"Vzz_1e21_V_per_m2": 12.1, "asymmetry": 0.01, "isotope": "17O", "quadrupole_coupling_size_MHz": 7.49, "highest_NQR_line_MHz": 2.25}, "H1": {"Vzz_1e21_V_per_m2": 4.26, "asymmetry": 0.0, "isotope": "2H", "quadrupole_coupling_size_MHz": 0.295, "highest_NQR_line_MHz": 0.221}, "H2": {"Vzz_1e21_V_per_m2": 4.33, "asymmetry": 0.01, "isotope": "2H", "quadrupole_coupling_size_MHz": 0.299, "highest_NQR_line_MHz": 0.225}, "Cl": {"Vzz_1e21_V_per_m2": 2.74, "asymmetry": 0.86, "Vzz_axis": "at 50° to the line to its nearest atom, an H", "isotope": "35Cl", "quadrupole_coupling_size_MHz": 5.41, "highest_NQR_line_MHz": 3.02}}}, "ground_state": {"method": "r²SCAN", "program": "dft", "energy_above_hull_meV_per_atom": 0, "magnetic_order": "antiferromagnetic"}, "notes_on_the_results": {"notes": ["In 10²¹ V/m², Vzz comes out as +30.8 (asymmetry 0.03) at Cm. That isn't given as a value, since the f shell may be partly filled, and this calculation can't be relied on for which of its orbitals are filled.", "By Löwdin's projections, Cl's p orbital along the axis of Vzz holds 1.80 electrons, and the two across it 1.86 each on average. These counts move charge from anions to cations, so they compare only between sites with like neighbours, and to about 0.03 electron. In our tests an imbalance of under 0.2 electron followed the gradient poorly.", "Where the asymmetry is near 1, Vzz's sign and axis say little."]}, "run_times": {"this_property": ["r²SCAN single point with electric field gradients (24 atoms, 144 k-points, spin-polarised): 24 s on 16 vCPUs (Intel Xeon).", "r²SCAN single point (24 atoms, 144 k-points, spin-polarised): 19 s on 16 vCPUs (AMD EPYC).", "Together these used 11 vCPU-minutes."]}}